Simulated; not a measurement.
{"formula": "Y2ZrNi9", "space_group": "R-3m", "property": "plasma frequency and Fermi velocity", "method": {"name": "r²SCAN", "program": "The DFT code and BoltzTraP2 26.3.1", "known_error": "In our tests on 28 metals, its plasma frequencies missed the measured ones by 13% in the median and were mostly too high, most of all in the magnets Fe and FeSn, at 1.7 and 2.6 times the measured."}, "notes": ["BoltzTraP2 interpolated the bands from 1008 irreducible k-points. The sums over the Fermi surface are at 300 K, without spin–orbit coupling. The plasma frequency is Drude's, unscreened. All electrons are taken to have one mean free path λ, which isn't calculated. Correlations that make electrons heavier are left out.", "These are the figures of the magnetic order that is given, and can change much with that order."], "caution": "The crystal's structure or ground state is in some doubt; see the notes after the results.", "values": {"plasma_frequency_eV": 2.71, "rms_fermi_velocity_1e5_m_per_s": 2.06, "resistivity_times_mean_free_path_1e-16_ohm_m2": 17.0, "lowest_plasma_frequency_eV": 2.7, "highest_plasma_frequency_eV": 2.73, "resistivity_times_mean_free_path_along_best_axis_1e-16_ohm_m2": 16.8, "resistivity_times_mean_free_path_along_worst_axis_1e-16_ohm_m2": 17.1, "spin_polarisation_of_current_percent": 15}, "structure": {"cell": {"a": 4.856, "c": 24.185}, "sites": [["Y", "6c", 0, 0, 0.1373], ["Zr", "3a", 0, 0, 0], ["Ni", "3b", 0, 0, 0.5], ["Ni", "6c", 0, 0, 0.3335], ["Ni", "18h", 0.1662, 0.8338, 0.2529]], "relaxed_in": "r²SCAN", "starting_structure": "a calculated one from the Alexandria database"}, "ground_state": {"method": "r²SCAN", "program": "dft", "energy_above_hull_meV_per_atom": 52, "magnetic_order": "ferromagnetic", "kind_of_order_is_decided_in_this_method": false}, "notes_on_the_results": {"notes": ["The plasma frequency is 2.70 eV in the ab plane and 2.73 along c, with a root mean square of 2.71.", "The resistivity times λ is 17.1 × 10⁻¹⁶ Ω m² in the ab plane and 16.8 along c, with a harmonic mean of 17.0.", "The mean plasma frequency is 2.05 eV for the majority spin and 1.77 eV for the minority spin, which add in squares. In these sums the two spins have 0.23 and 0.68 states per eV and atom, with root-mean-square velocities of 3.09 and 1.56 × 10⁵ m/s. With one relaxation time, the current's spin polarisation is 15%, in favour of the majority spin.", "The remaining notes are on the crystal's structure and ground state.", "The magnetic order is undecided, since the lowest states are too close to rank with confidence. DFT often gives a metal weak moments that the real one lacks, so this one's may not be real."]}, "run_times": {"this_property": ["r²SCAN single point with band energies, 9 runs (12 atoms, 578 k-points, spin-polarised): from 31 s (bands at 336 k-points) to 83 s (bands at 320 k-points) on 16 vCPUs, summing to 8.2 min.", "BoltzTraP2, band interpolation and Boltzmann transport, 4 runs (12 atoms): from 7 s (18 bands, 58 irreducible k-points) to 16 s (18 bands, 1,008 irreducible k-points) on 4 vCPUs (AMD EPYC), summing to 40 s.", "Together these used 2.2 vCPU-hours."]}}